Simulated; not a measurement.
{"material": "amorphous SiO₂/largely crystalline HfO₂ with an oxide layer of 75% Y and 25% Sc", "family": "dipole layers between amorphous silica and largely crystalline hafnia", "design": {"dopant": "Y", "codopant": "Sc", "share": 25}, "added_cations_1e14_per_cm2": {"Sc": 1.81, "Y": 5.44}, "method": "Learned potentials made this structure. NEP89 quenched the two films, and PET-MAD relaxed them, and then, with every mass set to 25 u, melted the middle of the stack at 5000 K, held it at 3200 K for 4.5 ps, cooled it to 1400 K in 9 ps and then to 100 K, and relaxed it. r²SCAN at 500 eV (PAW, Γ point, dipole correction) then relaxed it for up to 12 steps, towards 0.12 eV/Å. Atoms tagged 0 stayed where the potentials put them, and those tagged 2 moved as one body. The undoped stacks' and crystalline oxides' values were calculated beforehand in the DFT code, with the same PAW files. A threshold shift is the vacuum step of a blank, which is the same stack with a layer of HfO₂, less this stack's.", "check_against_measurements": "This method missed its check: for six elements, differences between mean shifts were 0.32 V off, where 0.25 was allowed and predicting no change gives 0.44. That supports a large change's direction, and not its size. The other quantities are unchecked. Measured with Sc alone, in other stacks: −0.05 V for a whole film of its oxide, with fixed charge taken out (Adachi et al., ECS Transactions 11(4), 157, 2007). Measured with Y alone, in other stacks: −0.14 V for 0.1 nm of its oxide, and −0.22 V for 0.7 nm (Zheng et al., IEEE Transactions on Electron Devices, 2022).", "limits": "There is no silicon channel, gate metal or fixed charge, and the layer was put at the interface by hand. The potentials have no explicit long-range electrostatics. PET-MAD's energies favour large dipoles more than r²SCAN's do, so it probably exaggerates differences between layers. The slab's free faces can set its gap. The melt's height is fixed by an assumed volume for each oxide, which the added thickness mostly repeats.", "note": "This is one small glass. Its step scatters from glass to glass by 0.6 to 1.2 V, depending on the layer, so only the mean of many is a prediction. A state's shares are as the DFT code divides it among the atoms, and another division would give other shares.", "zero_of_the_shifts": "The blank only adds HfO₂ to HfO₂, which should shift nothing, yet its vacuum step lies 0.26 ± 0.05 V from that of the stack with no layer, for an unknown cause. So the zero of these shifts is unsure by about that much, and those from the blank were mostly more negative than the measured ones.", "threshold_shift_of_all_cells_V": {"mean": -0.371, "standard_error": 0.071, "cells": 128, "mean_from_the_stack_with_no_layer": -0.106}, "r2SCAN": {"vacuum_step_hafnia_less_silica_eV": -1.783, "slab_gap_eV": 4.232, "highest_filled_state_shares": {"Si": 0.03, "O": 0.95, "Hf": 0.0, "Y": 0.01, "Sc": 0.0}, "lowest_empty_state_shares": {"Si": 0.0, "O": 0.39, "Hf": 0.6, "Y": 0.0, "Sc": 0.01}, "threshold_shift_V": -0.359, "largest_force_left_eV_per_angstrom": 0.1, "dopants": {"Sc": {"effective_coordination_number": 4.61, "oxygen_bond_angstrom": 2.083, "share_of_its_oxygens_on_Si": 0.7, "share_of_its_oxygens_on_Hf": 0.3}, "Y": {"effective_coordination_number": 5.36, "oxygen_bond_angstrom": 2.279, "share_of_its_oxygens_on_Si": 0.67, "share_of_its_oxygens_on_Hf": 0.52}}, "Si_O_Si_bridges": 37, "oxygens_on_one_Si": 23, "O_O_bonds": 0}, "structure_from_the_learned_potentials": {"cell_angstrom": [10.5, 10.5, 29.0], "elements": "Si Si O O O Si O Si Si O O Si O O Si O O O O O O Si O O Si Si Si Si O O O Si O O O O Si O Si O O O O O Si O O O Si O O Si O Si O O Si O O O Si O Si O O O O O Si O Si O Hf O Hf O O O O O O O O O Hf Hf Hf Hf O O O O O O O Hf Hf Hf O O O O O Hf Hf O O O O Hf O Hf O O O Hf O Hf Hf O Hf O O Hf O O O O Hf Hf Hf O Hf O O O O O Hf O Hf O O O O Y Sc O Y O O Y O O Sc Y O Y O Y O O O O", "tags": "11010011101110000100101101000010011000100000001101111100010111110011101111111111112121212122211211222122222122221212212212121221212111212111122211111111111111111111", "positions_angstrom": [[6.656, 3.985, 18.792], [5.748, 7.55, 9.509], [6.332, 1.3, 5.15], [2.314, 6.96, 12.308], [5.314, 8.679, 8.357], [4.929, 1.329, 6.004], [4.366, 2.534, 10.71], [7.6, 4.132, 10.455], [2.485, 3.432, 15.138], [9.841, 3.925, 6.877], [6.034, 4.526, 10.651], [8.658, 1.602, 11.734], [3.6, 4.715, 11.98], [1.359, 10.039, 5.396], [8.41, 9.022, 7.344], [3.289, 8.158, 5.577], [5.456, 6.79, 6.373], [8.619, 5.103, 11.232], [3.045, 9.826, 7.59], [9.927, 9.384, 6.915], [4.474, 6.632, 9.938], [8.284, 3.799, 7.339], [2.027, 1.37, 10.494], [8.6, 1.787, 13.364], [10.483, 0.13, 6.042], [8.439, 6.139, 14.378], [7.74, 1.018, 5.924], [6.879, 6.454, 7.068], [4.402, 2.863, 6.084], [0.426, 1.409, 6.912], [10.18, 2.113, 11.396], [3.821, 6.833, 6.356], [3.861, 0.31, 5.313], [5.599, 3.376, 12.953], [6.35, 1.331, 14.824], [8.003, 7.577, 6.739], [0.567, 2.962, 7.303], [3.082, 6.84, 7.834], [0.54, 1.71, 10.026], [7.867, 2.301, 6.911], [8.279, 9.181, 8.936], [9.19, 0.723, 5.171], [6.716, 6.516, 8.687], [3.444, 5.372, 5.729], [4.472, 10.071, 8.363], [1.948, 3.514, 6.729], [8.35, 0.02, 11.352], [4.203, 0.032, 9.914], [2.856, 9.693, 5.959], [7.99, 4.586, 14.303], [7.64, 2.575, 11.017], [3.431, 5.816, 9.014], [6.332, 8.206, 10.828], [7.934, 0.938, 14.651], [8.104, 3.951, 8.93], [0.556, 2.949, 8.921], [3.469, 4.04, 6.679], [1.235, 2.412, 14.754], [7.447, 10.14, 6.706], [7.623, 2.658, 18.049], [4.911, 3.79, 11.593], [3.651, 0.772, 12.517], [2.204, 5.513, 11.606], [0.721, 4.93, 11.992], [3.98, 4.497, 8.184], [5.157, 0.792, 7.537], [2.169, 5.502, 9.959], [10.277, 0.296, 9.631], [3.575, 1.151, 10.929], [7.414, 4.981, 6.643], [9.24, 9.63, 10.178], [9.75, 8.331, 10.96], [7.653, 6.622, 19.775], [9.525, 7.343, 20.119], [7.55, 1.167, 19.556], [5.907, 7.893, 20.189], [9.445, 2.563, 20.064], [7.382, 10.37, 17.933], [6.244, 2.866, 20.006], [1.868, 10.376, 19.082], [5.695, 0.195, 19.778], [3.872, 2.625, 14.965], [2.408, 9.46, 23.842], [7.464, 7.631, 18.118], [2.406, 2.776, 22.316], [2.298, 3.49, 18.599], [5.906, 8.024, 22.322], [6.095, 6.661, 16.575], [4.156, 6.621, 21.836], [3.972, 9.81, 18.019], [9.408, 9.456, 23.846], [7.656, 9.143, 22.029], [2.406, 1.399, 23.788], [9.218, 10.466, 19.803], [4.647, 7.195, 17.935], [4.158, 0.11, 23.413], [2.201, 9.074, 17.105], [9.501, 3.549, 17.998], [2.407, 6.65, 23.791], [0.656, 9.143, 22.026], [0.659, 6.622, 21.835], [8.169, 4.848, 18.966], [0.656, 3.893, 22.023], [5.906, 2.776, 22.316], [7.658, 0.109, 23.414], [2.404, 4.208, 23.842], [7.655, 6.623, 21.835], [5.913, 5.309, 19.686], [4.155, 1.372, 21.832], [7.657, 5.359, 23.415], [0.659, 1.371, 21.83], [9.407, 2.775, 22.316], [0.463, 4.815, 18.689], [5.908, 4.204, 23.845], [2.697, 0.015, 15.595], [4.156, 5.36, 23.417], [7.658, 1.371, 21.831], [4.228, 0.503, 14.378], [0.657, 5.359, 23.414], [9.407, 6.646, 23.789], [0.348, 0.973, 19.822], [4.157, 3.894, 22.028], [2.514, 7.682, 20.212], [9.407, 8.025, 22.32], [2.224, 2.291, 20.238], [4.16, 9.146, 22.025], [9.407, 1.395, 23.784], [2.8, 5.158, 19.533], [2.408, 8.026, 22.319], [3.73, 0.798, 19.523], [0.658, 0.11, 23.412], [2.453, 7.635, 15.677], [4.248, 6.5, 19.755], [0.569, 2.105, 17.957], [5.906, 9.454, 23.85], [5.232, 5.945, 14.942], [9.407, 4.206, 23.843], [3.83, 2.259, 18.267], [5.83, 9.123, 18.36], [8.025, 7.074, 13.105], [0.882, 6.578, 19.662], [5.908, 1.394, 23.783], [7.657, 3.894, 22.026], [5.904, 6.645, 23.791], [1.106, 7.404, 17.873], [1.007, 5.896, 16.152], [0.517, 1.081, 16.124], [8.071, 6.87, 15.77], [3.65, 7.21, 13.954], [6.128, 4.583, 17.282], [9.012, 1.228, 15.837], [10.256, 3.857, 13.762], [2.374, 4.052, 16.667], [9.999, 4.188, 16.191], [9.766, 6.539, 11.872], [6.876, 8.866, 12.716], [4.884, 9.155, 13.754], [5.961, 3.702, 14.955], [0.284, 9.705, 16.66], [8.456, 9.112, 16.551], [10.081, 6.111, 14.152], [8.05, 9.844, 14.394], [6.096, 8.672, 16.33], [2.044, 4.806, 14.389]]}, "structure_after_r2SCAN": {"cell_angstrom": [10.5, 10.5, 29.0], "elements": "Si Si O O O Si O Si Si O O Si O O Si O O O O O O Si O O Si Si Si Si O O O Si O O O O Si O Si O O O O O Si O O O Si O O Si O Si O O Si O O O Si O Si O O O O O Si O Si O Hf O Hf O O O O O O O O O Hf Hf Hf Hf O O O O O O O Hf Hf Hf O O O O O Hf Hf O O O O Hf O Hf O O O Hf O Hf Hf O Hf O O Hf O O O O Hf Hf Hf O Hf O O O O O Hf O Hf O O O O Y Sc O Y O O Y O O Sc Y O Y O Y O O O O", "tags": "11010011101110000100101101000010011000100000001101111100010111110011101111111111112121212122211211222122222122221212212212121221212111212111122211111111111111111111", "positions_angstrom": [[6.807, 3.706, 18.523], [5.755, 7.553, 9.505], [6.332, 1.3, 5.15], [2.176, 6.862, 12.238], [5.314, 8.679, 8.357], [4.929, 1.329, 6.004], [4.314, 2.555, 10.614], [7.65, 4.091, 10.46], [2.622, 3.276, 14.911], [9.841, 3.925, 6.877], [6.095, 4.519, 10.637], [8.666, 1.534, 11.686], [3.716, 4.778, 11.911], [1.359, 10.039, 5.396], [8.41, 9.022, 7.344], [3.289, 8.158, 5.577], [5.456, 6.79, 6.373], [8.717, 5.009, 11.23], [3.045, 9.826, 7.59], [9.927, 9.384, 6.915], [4.477, 6.639, 9.936], [8.284, 3.799, 7.339], [2.023, 1.347, 10.49], [8.634, 1.697, 13.308], [10.483, 0.13, 6.042], [8.576, 5.971, 14.201], [7.74, 1.018, 5.924], [6.879, 6.454, 7.068], [4.402, 2.863, 6.084], [0.426, 1.409, 6.912], [10.186, 2.076, 11.377], [3.821, 6.833, 6.356], [3.861, 0.31, 5.313], [5.623, 3.194, 12.821], [6.484, 1.154, 14.76], [8.003, 7.577, 6.739], [0.567, 2.962, 7.303], [3.082, 6.84, 7.834], [0.55, 1.696, 10.001], [7.867, 2.301, 6.911], [8.279, 9.181, 8.936], [9.19, 0.723, 5.171], [6.716, 6.516, 8.687], [3.444, 5.372, 5.729], [4.472, 10.071, 8.363], [1.948, 3.514, 6.729], [8.393, -0.048, 11.322], [4.208, 0.018, 9.903], [2.856, 9.693, 5.959], [8.091, 4.435, 14.11], [7.655, 2.509, 10.966], [3.449, 5.817, 9.0], [6.354, 8.178, 10.833], [8.091, 0.819, 14.636], [8.104, 3.951, 8.93], [0.556, 2.949, 8.921], [3.469, 4.04, 6.679], [1.382, 2.26, 14.509], [7.447, 10.14, 6.706], [7.742, 2.399, 17.763], [4.95, 3.751, 11.511], [3.699, 0.735, 12.455], [2.223, 5.401, 11.545], [0.793, 4.706, 11.861], [3.98, 4.497, 8.184], [5.157, 0.792, 7.537], [2.182, 5.458, 9.909], [10.292, 0.285, 9.591], [3.58, 1.147, 10.888], [7.414, 4.981, 6.643], [9.29, 9.594, 10.143], [9.836, 8.292, 10.889], [7.813, 6.32, 19.501], [9.688, 7.024, 19.856], [7.722, 0.892, 19.267], [6.056, 7.584, 19.928], [9.579, 2.228, 19.775], [7.51, 10.145, 17.636], [6.394, 2.573, 19.736], [2.043, 10.084, 18.814], [5.864, -0.083, 19.521], [4.008, 2.459, 14.824], [2.579, 9.113, 23.561], [7.62, 7.412, 17.909], [2.577, 2.429, 22.035], [2.433, 3.212, 18.326], [6.076, 7.678, 22.041], [6.235, 6.434, 16.319], [4.327, 6.274, 21.555], [4.146, 9.564, 17.733], [9.579, 9.109, 23.565], [7.827, 8.796, 21.748], [2.576, 1.052, 23.508], [9.394, 10.152, 19.439], [4.792, 6.944, 17.678], [4.329, -0.237, 23.132], [2.336, 8.83, 16.907], [9.645, 3.254, 17.66], [2.578, 6.303, 23.51], [0.828, 8.796, 21.745], [0.83, 6.275, 21.554], [8.327, 4.561, 18.668], [0.827, 3.546, 21.742], [6.077, 2.429, 22.035], [7.828, -0.238, 23.134], [2.575, 3.861, 23.562], [7.826, 6.276, 21.554], [6.071, 5.013, 19.426], [4.326, 1.025, 21.551], [7.828, 5.012, 23.134], [0.83, 1.024, 21.549], [9.578, 2.428, 22.035], [0.582, 4.486, 18.475], [6.079, 3.857, 23.564], [2.757, -0.12, 15.452], [4.327, 5.013, 23.136], [7.829, 1.024, 21.55], [4.326, 0.375, 14.274], [0.828, 5.012, 23.133], [9.578, 6.299, 23.508], [0.508, 0.679, 19.523], [4.328, 3.547, 21.747], [2.68, 7.38, 19.933], [9.578, 7.678, 22.039], [2.4, 1.987, 19.957], [4.331, 8.799, 21.744], [9.578, 1.048, 23.504], [2.944, 4.871, 19.268], [2.579, 7.679, 22.038], [3.908, 0.543, 19.23], [0.828, -0.237, 23.131], [2.631, 7.452, 15.44], [4.401, 6.205, 19.479], [0.765, 1.847, 17.681], [6.077, 9.107, 23.569], [5.375, 5.776, 14.685], [9.578, 3.859, 23.562], [3.978, 1.991, 17.96], [5.987, 8.866, 18.107], [8.173, 6.992, 12.999], [1.041, 6.255, 19.391], [6.079, 1.047, 23.502], [7.828, 3.547, 21.745], [6.075, 6.298, 23.51], [1.222, 7.148, 17.624], [1.157, 5.724, 15.865], [0.759, 0.833, 15.847], [8.26, 6.638, 15.631], [3.781, 7.04, 13.684], [6.261, 4.341, 17.026], [9.231, 1.222, 15.727], [10.32, 3.643, 13.564], [2.496, 3.886, 16.437], [10.151, 4.026, 15.929], [9.932, 6.46, 11.769], [6.999, 8.782, 12.708], [4.964, 9.051, 13.624], [6.103, 3.504, 14.798], [0.425, 9.471, 16.434], [8.685, 8.823, 16.418], [10.211, 5.938, 13.954], [8.273, 9.737, 14.357], [6.267, 8.413, 16.077], [2.226, 4.657, 14.158]]}, "run_times": ["melt and quench of 2 cells with the learned potential PET-MAD, 64 runs (164 atoms): 2,374 to 6,176 s each on 4 vCPUs (AMD EPYC, Intel Xeon).", "r²SCAN relaxation, 128 runs (164 atoms): 116 to 1,543 s each on 16 vCPUs (AMD EPYC, Intel Xeon).", "HSE06 single point, 4 runs (164 atoms): 417 to 856 s each on 16 vCPUs (AMD EPYC, Intel Xeon)."]}